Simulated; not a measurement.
{"formula": "Si(NH2)2F2", "space_group": "C2/m", "property": "electric field gradients and quadrupole couplings", "method": {"name": "r²SCAN+rVV10", "program": "dft", "known_error": "In our tests on 74 crystals, 83 quadrupole couplings of various elements lay typically 10% from the measured ones, and within 25% four times in five, though small ones can be far off."}, "notes": ["The gradients are for atoms at rest. Vzz is the tensor's principal value of largest size. A coupling is the size of eQVzz/h, for the isotope's tabulated quadrupole moment Q (Stone, IAEA, INDC(NDS)-0833, 2021). A site's number counts its element's sites in the structure's order.", "Our tests had no ²H, and no ¹⁴N in a molecule. Where water or a CH₃, NH₃ or NH₄ group turns, a measured coupling is an average, and can be far smaller.", "The remaining notes are on the crystal's structure and ground state.", "The gap in r²SCAN+rVV10 is typically 20 to 30% too narrow, by our tests."], "values": {"sites": {"Si": {"Vzz_1e21_V_per_m2": 2.03, "asymmetry": 0.08}, "N": {"Vzz_1e21_V_per_m2": -4.07, "asymmetry": 0.68, "Vzz_axis": "along b", "isotope": "14N", "quadrupole_coupling_size_MHz": 2.01, "highest_NQR_line_MHz": 1.85}, "H1": {"Vzz_1e21_V_per_m2": 3.34, "asymmetry": 0.06, "isotope": "2H", "quadrupole_coupling_size_MHz": 0.231, "highest_NQR_line_MHz": 0.177}, "H2": {"Vzz_1e21_V_per_m2": 3.45, "asymmetry": 0.08, "isotope": "2H", "quadrupole_coupling_size_MHz": 0.239, "highest_NQR_line_MHz": 0.184}, "F": {"Vzz_1e21_V_per_m2": 11.7, "asymmetry": 0.04}}}, "structure": {"cell": {"a": 10.153, "b": 2.832, "c": 4.842, "beta": 106.04}, "sites": [["Si", "2a", 0, 0, 0], ["N", "4i", 0.3983, 0, 0.785], ["H", "4i", 0.2988, 0, 0.7913], ["H", "4i", 0.3987, 0, 0.5751], ["F", "4i", 0.1059, 0, 0.7838]], "relaxed_in": "r²SCAN+rVV10", "starting_structure": "a calculated one from the Open Quantum Materials Database"}, "ground_state": {"method": "r²SCAN+rVV10", "program": "dft", "energy_above_hull_meV_per_atom": 0, "magnetic_order": "none"}, "notes_on_the_results": {"notes": ["By Löwdin's projections, N's p orbital along the axis of Vzz holds 1.60 electrons, and the two across it 1.40 each on average. These counts move charge from anions to cations, so they compare only between sites with like neighbours, and to about 0.03 electron. In our tests an imbalance of under 0.2 electron followed the gradient poorly."]}, "run_times": {"this_property": ["r²SCAN+rVV10 single point with electric field gradients (9 atoms, 600 k-points): 15 s on 4 vCPUs (Intel Xeon).", "r²SCAN+rVV10 single point (9 atoms, 600 k-points): 21 s on 4 vCPUs (Intel Xeon).", "Together these used 2.4 vCPU-minutes."]}}